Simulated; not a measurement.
{"formula": "MgZr8", "space_group": "I4/mmm", "property": "optical response and colour of a metal", "method": {"name": "r²SCAN", "program": "dft", "known_error": "In our tests on 21 metals, its reflectance near 633 nm missed the measured one by 4 percentage points in the median, but by 19 to 28 in copper, TiN and AuAl₂, and in an earlier test by 38 in VN."}, "notes": ["The spectrum is that of independent particles, without local fields or spin–orbit coupling. The free electrons' damping isn't calculated, but taken as 0.1 eV. The transitions between bands are smeared by 0.1 eV, and their lifetimes, which would smooth peaks and dips, are left out.", "A reflectance is a flat surface's at normal incidence, and the colour is that of its mirror reflection in daylight. They and ε are means over polarisations. The film is free-standing and has that mean ε, and the sunlight is AM1.5G. The sphere is far smaller than the wavelength, and a value for a range is a mean over photon energy.", "The lowest plasmon is taken as the first energy at which ε₁ rises through zero with an ε₂ under 2, or under 5 if that zero is sharp. The strongest peak of energy loss can lie far higher. Over 8 eV ε₁ often grazes zero, so the plasmon can be many eV wide, and another zero could have counted. Its energy hasn't been tested against measurement."], "values": {"unscreened_plasma_energy_of_free_electrons_eV": 2.69, "least_unscreened_plasma_energy_over_polarisations_eV": 2.42, "polarisation_of_plasmon_and_onset": "across c", "lowest_plasmon_eV": 15.97, "interband_onset_eV": null, "reflectance_percent": {"450 nm": 56, "550 nm": 56, "633 nm": 59, "650 nm": 60}, "permittivity_at_633_nm": {"ε1": -4.8, "ε2": 20}, "interband_ε2": {"0.5 eV": 116, "0.75 eV": 73, "1 eV": 53, "1.25 eV": 33, "1.5 eV": 25, "2 eV": 19, "3 eV": 15, "5 eV": 6.4}, "plasmonic_quality_−ε1/ε2_at_633_nm": 0.24, "colour_CIELAB": {"L*": 80, "a*": 1, "b*": 1, "C*": 1}, "sunlight_absorbed_by_an_opaque_piece_percent": 36, "daylight_through_a_10_nm_film_percent": 22, "width_of_hyperbolic_range_eV": 0.0, "absorption_of_a_small_sphere_in_water_um2_per_um3": {"400 to 700 nm": 15, "700 to 1350 nm": 4.5}, "mean_interband_ε2_from_800_to_2500_nm": 55}, "structure": {"cell": {"a": 9.779, "c": 4.36}, "sites": [["Mg", "2a", 0, 0, 0], ["Zr", "8h", 0.3305, 0.3305, 0], ["Zr", "8i", 0.3352, 0, 0]], "relaxed_in": "r²SCAN", "starting_structure": "a calculated one from the Alexandria database"}, "ground_state": {"method": "r²SCAN", "program": "dft", "energy_above_hull_meV_per_atom": 58, "magnetic_order": "none"}, "notes_on_the_results": {"notes": ["The free electrons' plasma energy is 2.69 eV (2.8 across c and 2.4 along c). The plasmon is given for light polarised across c, where the crystal conducts best. With the transitions between bands, the lowest plasmon lies at 15.97 eV, where that polarisation's ε₁ rises through zero and ε₂, with the free electrons' part, is 0.41.", "For light polarised across c, the ε₂ of the transitions between bands is already over 1 at 0.3 eV, the lowest energy that is looked at, so no onset is given. A clear window, in which it stays under 1 just above the plasmon, is looked for only where the plasmon lies under 5 eV.", "At 633 nm, depending on the polarisation, it reflects 61% across c and 56% along c, a contrast of 5 points.", "The absorption of a small sphere of it in water has no strong, clear peak between 0.5 and 5 eV, but rises to 77 μm² per μm³ by 5 eV. The sphere's plasmon needs ε₁ near −3.5 and a small ε₂."]}, "run_times": {"this_property": ["r²SCAN single point with independent-particle optics (9 atoms, 320 k-points, 99 empty bands, k·p interpolation between the k-points): 32 min on 4 vCPUs (Intel Xeon Platinum 8488C)."]}}